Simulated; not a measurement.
{"series": "dissociative adsorption, as the face changes (reaction: NH₃(g) → NH₂* + H*; crystal: InP; cover of the other sites: none)", "what_changes": "the face", "about": "These values are gathered from the members' own records, and the series may have further members that aren't given here. A pair of members is compared in the methods that have both. The methods disagree on it if two put it in opposite orders, each by more than any stated margin, and it's otherwise too close to tell if one is within that margin. Signs are counted likewise. A percentage is null where the mean size is within the margin. Agreement between methods doesn't show that they're right.", "quantities": [{"quantity": "the barrier from the lowest earlier minimum on the surface to the saddle, in eV", "methods_and_checks": ["Plane-wave PAW DFT on slabs in VASP 6.6.1, with no zero-point terms. A learned potential proposed the structures, r²SCAN+rVV10 converged them, and any other method is a single point on those. This sort of step missed our check against measurements. Against 3 measured activation energies of hydrides' and HCl's sticking on Si(001) and Ge(001), with zero-point terms added and the lowest of our mechanisms for each, r²SCAN+rVV10 was off by 0.33 eV on average (98% of their mean size), and too low in each. On the same structures the error was 0.26 eV (77%) in HSE06-D3(BJ), 0.21 eV (62%) in rev-vdW-DF2, 0.19 eV (57%) in RPBE. An apparent activation energy of sticking is only a rough measure of the saddle's energy from the gas. These checks, and any counts of repeated searches, are from calculations in our DFT code, another code. On our DFT code's structures for 81 cases, VASP's barriers and energies differed from that code's by a mean 0.016 eV in r²SCAN+rVV10 (1.4% of their mean size), by 0.009 eV or less in HSE06-D3(BJ) and RPBE (under 1%), and by 0.031 eV in rev-vdW-DF2 (3%). In the 38 quickest of 64 cases that were repeated whole, r²SCAN+rVV10's values differed by a median 0.013 eV (1%). But three of those searches ended with another path or site, and had values up to fourfold, or 1.5 eV, apart. RPBE has no dispersion term, so can put a state that dispersion binds, as it does a large adsorbed molecule, far too high. The methods' agreement is therefore also counted without it."], "members": [{"member": "(001)-2×4 with mixed dimers, at the two atoms of one dimer (bare In and bare P)", "r²SCAN+rVV10": 1.4, "HSE06-D3(BJ)": 1.46, "rev-vdW-DF2": 1.35, "RPBE": 1.33}, {"member": "(110), at two bonded surface atoms (bare In and bare P)", "r²SCAN+rVV10": 2.01, "HSE06-D3(BJ)": 2.16, "rev-vdW-DF2": 1.83, "RPBE": 1.93}], "agreement": {"margin": 0.03, "all methods but RPBE": {"on_each_member's_sign": {"agree": 2, "disagree": 0}, "on_each_pair's_order": {"agree": 1, "disagree": 0}}, "all methods": {"on_each_member's_sign": {"agree": 2, "disagree": 0}, "on_each_pair's_order": {"agree": 1, "disagree": 0}}, "HSE06-D3(BJ) against r²SCAN+rVV10": {"on_each_member's_sign": {"agree": 2, "disagree": 0}, "on_each_pair's_order": {"agree": 1, "disagree": 0}, "mean_difference": 0.105, "mean_absolute_difference_as_percent_of_the_mean_size": 6.2, "mean_absolute_difference_in_changes_between_members_as_percent_of_their_mean_size": 14.8}, "rev-vdW-DF2 against r²SCAN+rVV10": {"on_each_member's_sign": {"agree": 2, "disagree": 0}, "on_each_pair's_order": {"agree": 1, "disagree": 0}, "mean_difference": -0.115, "mean_absolute_difference_as_percent_of_the_mean_size": 6.7, "mean_absolute_difference_in_changes_between_members_as_percent_of_their_mean_size": 21.3}, "RPBE against r²SCAN+rVV10": {"on_each_member's_sign": {"agree": 2, "disagree": 0}, "on_each_pair's_order": {"agree": 1, "disagree": 0}, "mean_difference": -0.075, "mean_absolute_difference_as_percent_of_the_mean_size": 4.4, "mean_absolute_difference_in_changes_between_members_as_percent_of_their_mean_size": 1.6}}}, {"quantity": "the largest rise on the whole way from the reactants to the products, any desorption included, in eV", "methods_and_checks": ["Plane-wave PAW DFT on slabs in VASP 6.6.1, with no zero-point terms. A learned potential proposed the structures, r²SCAN+rVV10 converged them, and any other method is a single point on those. This sort of step missed our check against measurements. Against 3 measured activation energies of hydrides' and HCl's sticking on Si(001) and Ge(001), with zero-point terms added and the lowest of our mechanisms for each, r²SCAN+rVV10 was off by 0.33 eV on average (98% of their mean size), and too low in each. On the same structures the error was 0.26 eV (77%) in HSE06-D3(BJ), 0.21 eV (62%) in rev-vdW-DF2, 0.19 eV (57%) in RPBE. An apparent activation energy of sticking is only a rough measure of the saddle's energy from the gas. These checks, and any counts of repeated searches, are from calculations in our DFT code, another code. On our DFT code's structures for 81 cases, VASP's barriers and energies differed from that code's by a mean 0.016 eV in r²SCAN+rVV10 (1.4% of their mean size), by 0.009 eV or less in HSE06-D3(BJ) and RPBE (under 1%), and by 0.031 eV in rev-vdW-DF2 (3%). In the 38 quickest of 64 cases that were repeated whole, r²SCAN+rVV10's values differed by a median 0.013 eV (1%). But three of those searches ended with another path or site, and had values up to fourfold, or 1.5 eV, apart. RPBE has no dispersion term, so can put a state that dispersion binds, as it does a large adsorbed molecule, far too high. The methods' agreement is therefore also counted without it."], "members": [{"member": "(001)-2×4 with mixed dimers, at the two atoms of one dimer (bare In and bare P)", "r²SCAN+rVV10": 1.4, "HSE06-D3(BJ)": 1.46, "rev-vdW-DF2": 1.35, "RPBE": 1.33}, {"member": "(110), at two bonded surface atoms (bare In and bare P)", "r²SCAN+rVV10": 2.01, "HSE06-D3(BJ)": 2.16, "rev-vdW-DF2": 1.83, "RPBE": 1.93}], "agreement": {"margin": 0.03, "all methods but RPBE": {"on_each_member's_sign": {"agree": 2, "disagree": 0}, "on_each_pair's_order": {"agree": 1, "disagree": 0}}, "all methods": {"on_each_member's_sign": {"agree": 2, "disagree": 0}, "on_each_pair's_order": {"agree": 1, "disagree": 0}}, "HSE06-D3(BJ) against r²SCAN+rVV10": {"on_each_member's_sign": {"agree": 2, "disagree": 0}, "on_each_pair's_order": {"agree": 1, "disagree": 0}, "mean_difference": 0.105, "mean_absolute_difference_as_percent_of_the_mean_size": 6.2, "mean_absolute_difference_in_changes_between_members_as_percent_of_their_mean_size": 14.8}, "rev-vdW-DF2 against r²SCAN+rVV10": {"on_each_member's_sign": {"agree": 2, "disagree": 0}, "on_each_pair's_order": {"agree": 1, "disagree": 0}, "mean_difference": -0.115, "mean_absolute_difference_as_percent_of_the_mean_size": 6.7, "mean_absolute_difference_in_changes_between_members_as_percent_of_their_mean_size": 21.3}, "RPBE against r²SCAN+rVV10": {"on_each_member's_sign": {"agree": 2, "disagree": 0}, "on_each_pair's_order": {"agree": 1, "disagree": 0}, "mean_difference": -0.075, "mean_absolute_difference_as_percent_of_the_mean_size": 4.4, "mean_absolute_difference_in_changes_between_members_as_percent_of_their_mean_size": 1.6}}}, {"quantity": "the saddle's energy from the gas, in eV", "methods_and_checks": ["Plane-wave PAW DFT on slabs in VASP 6.6.1, with no zero-point terms. A learned potential proposed the structures, r²SCAN+rVV10 converged them, and any other method is a single point on those. This sort of step missed our check against measurements. Against 3 measured activation energies of hydrides' and HCl's sticking on Si(001) and Ge(001), with zero-point terms added and the lowest of our mechanisms for each, r²SCAN+rVV10 was off by 0.33 eV on average (98% of their mean size), and too low in each. On the same structures the error was 0.26 eV (77%) in HSE06-D3(BJ), 0.21 eV (62%) in rev-vdW-DF2, 0.19 eV (57%) in RPBE. An apparent activation energy of sticking is only a rough measure of the saddle's energy from the gas. These checks, and any counts of repeated searches, are from calculations in our DFT code, another code. On our DFT code's structures for 81 cases, VASP's barriers and energies differed from that code's by a mean 0.016 eV in r²SCAN+rVV10 (1.4% of their mean size), by 0.009 eV or less in HSE06-D3(BJ) and RPBE (under 1%), and by 0.031 eV in rev-vdW-DF2 (3%). In the 38 quickest of 64 cases that were repeated whole, r²SCAN+rVV10's values differed by a median 0.013 eV (1%). But three of those searches ended with another path or site, and had values up to fourfold, or 1.5 eV, apart. RPBE has no dispersion term, so can put a state that dispersion binds, as it does a large adsorbed molecule, far too high. The methods' agreement is therefore also counted without it."], "members": [{"member": "(001)-2×4 with mixed dimers, at the two atoms of one dimer (bare In and bare P)", "r²SCAN+rVV10": 0.53, "HSE06-D3(BJ)": 0.62, "rev-vdW-DF2": 0.61, "RPBE": 0.93}, {"member": "(110), at two bonded surface atoms (bare In and bare P)", "r²SCAN+rVV10": 0.74, "HSE06-D3(BJ)": 0.89, "rev-vdW-DF2": 0.71, "RPBE": 1.22}], "agreement": {"margin": 0.03, "all methods but RPBE": {"on_each_member's_sign": {"agree": 2, "disagree": 0}, "on_each_pair's_order": {"agree": 1, "disagree": 0}}, "all methods": {"on_each_member's_sign": {"agree": 2, "disagree": 0}, "on_each_pair's_order": {"agree": 1, "disagree": 0}}, "HSE06-D3(BJ) against r²SCAN+rVV10": {"on_each_member's_sign": {"agree": 2, "disagree": 0}, "on_each_pair's_order": {"agree": 1, "disagree": 0}, "mean_difference": 0.12, "mean_absolute_difference_as_percent_of_the_mean_size": 18.9, "mean_absolute_difference_in_changes_between_members_as_percent_of_their_mean_size": 28.6}, "rev-vdW-DF2 against r²SCAN+rVV10": {"on_each_member's_sign": {"agree": 2, "disagree": 0}, "on_each_pair's_order": {"agree": 1, "disagree": 0}, "mean_difference": 0.025, "mean_absolute_difference_as_percent_of_the_mean_size": 8.7, "mean_absolute_difference_in_changes_between_members_as_percent_of_their_mean_size": 52.4}, "RPBE against r²SCAN+rVV10": {"on_each_member's_sign": {"agree": 2, "disagree": 0}, "on_each_pair's_order": {"agree": 1, "disagree": 0}, "mean_difference": 0.44, "mean_absolute_difference_as_percent_of_the_mean_size": 69.3, "mean_absolute_difference_in_changes_between_members_as_percent_of_their_mean_size": 38.1}}}, {"quantity": "the adsorption energy, in eV", "methods_and_checks": ["Plane-wave PAW DFT on slabs in VASP 6.6.1, with no zero-point terms. A learned potential proposed the structures, r²SCAN+rVV10 converged them, and any other method is a single point on those. This sort of step missed our check against measurements. Against 3 measured activation energies of hydrides' and HCl's sticking on Si(001) and Ge(001), with zero-point terms added and the lowest of our mechanisms for each, r²SCAN+rVV10 was off by 0.33 eV on average (98% of their mean size), and too low in each. On the same structures the error was 0.26 eV (77%) in HSE06-D3(BJ), 0.21 eV (62%) in rev-vdW-DF2, 0.19 eV (57%) in RPBE. An apparent activation energy of sticking is only a rough measure of the saddle's energy from the gas. These checks, and any counts of repeated searches, are from calculations in our DFT code, another code. On our DFT code's structures for 81 cases, VASP's barriers and energies differed from that code's by a mean 0.016 eV in r²SCAN+rVV10 (1.4% of their mean size), by 0.009 eV or less in HSE06-D3(BJ) and RPBE (under 1%), and by 0.031 eV in rev-vdW-DF2 (3%). In the 38 quickest of 64 cases that were repeated whole, r²SCAN+rVV10's values differed by a median 0.013 eV (1%). But three of those searches ended with another path or site, and had values up to fourfold, or 1.5 eV, apart. RPBE has no dispersion term, so can put a state that dispersion binds, as it does a large adsorbed molecule, far too high. The methods' agreement is therefore also counted without it."], "members": [{"member": "(001)-2×4 with mixed dimers, at the two atoms of one dimer (bare In and bare P)", "r²SCAN+rVV10": -0.87, "HSE06-D3(BJ)": -0.84, "rev-vdW-DF2": -0.74, "RPBE": -0.4}, {"member": "(110), at two bonded surface atoms (bare In and bare P)", "r²SCAN+rVV10": -1.26, "HSE06-D3(BJ)": -1.26, "rev-vdW-DF2": -1.12, "RPBE": -0.71}], "agreement": {"margin": 0.03, "all methods but RPBE": {"on_each_member's_sign": {"agree": 2, "disagree": 0}, "on_each_pair's_order": {"agree": 1, "disagree": 0}}, "all methods": {"on_each_member's_sign": {"agree": 2, "disagree": 0}, "on_each_pair's_order": {"agree": 1, "disagree": 0}}, "HSE06-D3(BJ) against r²SCAN+rVV10": {"on_each_member's_sign": {"agree": 2, "disagree": 0}, "on_each_pair's_order": {"agree": 1, "disagree": 0}, "mean_difference": 0.015, "mean_absolute_difference_as_percent_of_the_mean_size": 1.4, "mean_absolute_difference_in_changes_between_members_as_percent_of_their_mean_size": 7.7}, "rev-vdW-DF2 against r²SCAN+rVV10": {"on_each_member's_sign": {"agree": 2, "disagree": 0}, "on_each_pair's_order": {"agree": 1, "disagree": 0}, "mean_difference": 0.135, "mean_absolute_difference_as_percent_of_the_mean_size": 12.7, "mean_absolute_difference_in_changes_between_members_as_percent_of_their_mean_size": 2.6}, "RPBE against r²SCAN+rVV10": {"on_each_member's_sign": {"agree": 2, "disagree": 0}, "on_each_pair's_order": {"agree": 1, "disagree": 0}, "mean_difference": 0.51, "mean_absolute_difference_as_percent_of_the_mean_size": 47.9, "mean_absolute_difference_in_changes_between_members_as_percent_of_their_mean_size": 20.5}}}, {"quantity": "the reaction energy, in eV", "methods_and_checks": ["Plane-wave PAW DFT on slabs in VASP 6.6.1, with no zero-point terms. A learned potential proposed the structures, r²SCAN+rVV10 converged them, and any other method is a single point on those. This sort of step missed our check against measurements. Against 3 measured activation energies of hydrides' and HCl's sticking on Si(001) and Ge(001), with zero-point terms added and the lowest of our mechanisms for each, r²SCAN+rVV10 was off by 0.33 eV on average (98% of their mean size), and too low in each. On the same structures the error was 0.26 eV (77%) in HSE06-D3(BJ), 0.21 eV (62%) in rev-vdW-DF2, 0.19 eV (57%) in RPBE. An apparent activation energy of sticking is only a rough measure of the saddle's energy from the gas. These checks, and any counts of repeated searches, are from calculations in our DFT code, another code. On our DFT code's structures for 81 cases, VASP's barriers and energies differed from that code's by a mean 0.016 eV in r²SCAN+rVV10 (1.4% of their mean size), by 0.009 eV or less in HSE06-D3(BJ) and RPBE (under 1%), and by 0.031 eV in rev-vdW-DF2 (3%). In the 38 quickest of 64 cases that were repeated whole, r²SCAN+rVV10's values differed by a median 0.013 eV (1%). But three of those searches ended with another path or site, and had values up to fourfold, or 1.5 eV, apart. RPBE has no dispersion term, so can put a state that dispersion binds, as it does a large adsorbed molecule, far too high. The methods' agreement is therefore also counted without it."], "members": [{"member": "(001)-2×4 with mixed dimers, at the two atoms of one dimer (bare In and bare P)", "r²SCAN+rVV10": -0.12, "HSE06-D3(BJ)": -0.08, "rev-vdW-DF2": 0.0, "RPBE": 0.21}, {"member": "(110), at two bonded surface atoms (bare In and bare P)", "r²SCAN+rVV10": -0.16, "HSE06-D3(BJ)": -0.15, "rev-vdW-DF2": -0.07, "RPBE": 0.29}], "agreement": {"margin": 0.03, "all methods but RPBE": {"on_each_member's_sign": {"agree": 1, "disagree": 0, "too_close_to_tell": 1}, "on_each_pair's_order": {"agree": 1, "disagree": 0}}, "all methods": {"on_each_member's_sign": {"agree": 0, "disagree": 2}, "on_each_pair's_order": {"agree": 0, "disagree": 1}}, "HSE06-D3(BJ) against r²SCAN+rVV10": {"on_each_member's_sign": {"agree": 2, "disagree": 0}, "on_each_pair's_order": {"agree": 1, "disagree": 0}, "mean_difference": 0.025, "mean_absolute_difference_as_percent_of_the_mean_size": 17.9, "mean_absolute_difference_in_changes_between_members_as_percent_of_their_mean_size": 75.0}, "rev-vdW-DF2 against r²SCAN+rVV10": {"on_each_member's_sign": {"agree": 1, "disagree": 0, "too_close_to_tell": 1}, "on_each_pair's_order": {"agree": 1, "disagree": 0}, "mean_difference": 0.105, "mean_absolute_difference_as_percent_of_the_mean_size": 75.0, "mean_absolute_difference_in_changes_between_members_as_percent_of_their_mean_size": 75.0}, "RPBE against r²SCAN+rVV10": {"on_each_member's_sign": {"agree": 0, "disagree": 2}, "on_each_pair's_order": {"agree": 0, "disagree": 1}, "mean_difference": 0.39, "mean_absolute_difference_as_percent_of_the_mean_size": 278.6, "mean_absolute_difference_in_changes_between_members_as_percent_of_their_mean_size": 300.0}}}]}